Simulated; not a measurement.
{"property": "capture of carriers at a defect's level", "host": "β-Si₃N₄", "formula": "Si3N4", "space_group": "P6_3/m", "defect": "an interstitial Rh", "symbol": "Rh_i", "level": "(+2/+1)", "series": ["Capture at the levels of Rh_i in β-Si₃N₄", "Capture at the (+2/+1) level of Rh_i in β-Si₃N₄, alone and with a neighbouring defect", "Capture at the (+2/+1) level of interstitials in β-Si₃N₄", "Capture at the (+2/+1) level of interstitial Rh, in several hosts"], "method": "Every value is calculated by DFT, and not measured, in our plane-wave PAW DFT code. Each is under its method's name: the screened hybrid HSE06; DD-r²SCAN, which is r²SCAN with a share of 1/ε∞ = 0.248 of unscreened exact exchange; the middle-range hybrid HISS; or plain r²SCAN, whose gap is too narrow. The cell has 168 sites, on r²SCAN's lattice, with one mean-value k-point and smooth cutoffs centred on 480 eV (HSE06 and HISS) and 510 eV (DD-r²SCAN and r²SCAN). Each charge's start came from a search of many sites, shapes and spins in r²SCAN and HSE06. HSE06 relaxed those starts. To find two states that a downhill path joins, one charge's structure is then given the other charge and relaxed. Each method relaxed both states at those spins, and followed each along the line through the minima, with closed shells kept unpolarised. Lower electronic states were searched for at both minima's structures, and not at the other points. The points take a looser SCF tolerance than the default, which moved a test's energy by under 0.2 meV. Where the carrier leaves its orbital on the defect, the difference of the two curves is extended as a straight line. Levels have Kumagai and Oba's correction (Phys. Rev. B 89, 195205), and count from that method's own band edges. The ions beyond the cell are added, as a second vibration that a point charge displaces, to the relaxation energies, Huang–Rhys factors, light, barriers and cross-sections. Cross-sections follow Alkauskas, Yan and Van de Walle (Phys. Rev. B 90, 075202), on each method's anharmonic curves. All take HSE06's electron–phonon coupling with the bands within 26 meV of the edge, uncorrected for the cell's charge, and a point charge's Sommerfeld factor at HSE06's harmonic mean mass. That analysis is by our own code. There is no spin–orbit coupling, dispersion term, vibrational entropy or narrowing of the gap by vibrations.", "lab_check": {"result": "This kind missed most of the marks that were set before it was compared with measurements. Only its levels passed. The figures are HSE06's, mostly for Si, Ge and GaN, and no gate oxide or silicon nitride was checked.", "levels": "Passed in HSE06 and DD-r²SCAN, and missed in the other two. 55 of 57 were found, and missed by 0.13 eV on average (10% of the gap), and by up to 0.67. DD-r²SCAN's missed by 0.13, HISS's by 0.18 and r²SCAN's by 0.28. Differences within a host missed by 0.14 eV, which is 90% of their mean size, though those over 0.2 eV had the right sign in 93% of pairs. The only three in oxides (Ga₂O₃ and ZnO) were all about 0.4 eV too shallow (34 to 71% of their depth). HSE06's gaps of GaN and AlN are 8% too narrow, and the other hybrids' 5 to 16% too wide. Oxides' gaps may be further off.", "relaxation_energies": "Missed. 20 were too large by 0.17 eV on average (53% of the measured mean), as an offset and not a factor, and the other hybrids' were larger still. In GaN about 0.07 eV of that comes from how the measured ones are defined. Changes within a host were good to 28%, and those over 0.1 eV had the right sign in 96% of pairs. Ten phonon energies were 37% too low, largely as they leave out the ions beyond the cell.", "light": "Missed. All 16 energies were too low, by 0.45 eV on average (17%; DD-r²SCAN's missed by 12% and HISS's by 11%) and by up to 1.3 in ZnO, though changes over 0.2 eV within a host all had the right sign. Ten widths in GaN were within 11% on average, but their order was unreliable.", "cross_sections": "Missed badly. 30 of 44 got a value. The 16 that release under three times their relaxation energy were off by a median factor of 10, and by up to 10⁵. The other 14 were off by a median factor of about 6,000, and by up to 10¹⁰ or more, nearly all too low, as were all 7 at attractive centres.", "barriers": "Missed. The cross-sections' own had a value for only 11, which missed by 0.02 eV on average, or as much as their size. Of the 16 classical barriers on the curves, 8 were under 0.1 eV, and the rest were 0.12 to 2.3 eV. So a high barrier or a small cross-section here doesn't show that the real capture is slow."}, "known_error": "A random sample, of 69 levels of 25 defects, was repeated in HSE06 in a cell about twice as large, at one k-point. In gaps over 2 eV the levels moved by 0.3% of the gap on average, the relaxation energies by 1.5% of their mean and the barriers by 5% of theirs. In narrower gaps those were 1.3%, 7% and 27%, the last mostly in a few cases. Cross-sections typically moved under twofold, but at worst by over 10⁵ (in Ge). By the later, fuller set of those repeats, about one in nine distances between the minima, and one in seven Huang–Rhys factors, moved by 10% or more. Searching 26 crossings in all coordinates changed their barriers by about 20% of their mean, and lowered 5 by over 0.1 eV. In a small cell, VASP's HSE06 repeated 172 sums of the two relaxation energies to 0.3% of their mean in the wider gaps, and to 0.5% in the narrower. In one more it ended in another electronic state, and was 55% higher. A barrier that rests on an extended curve is rough. Searching 47 defects again, with three times the random moves, found a state that was over 0.1 eV lower at 5 of their 154 stable charges (3%), all in oxides.", "definitions": "Q is the mass-weighted distance along the straight line from the higher charge's minimum (x = 0) to the lower's (x = 1). A charge's relaxation energy is its energy at the other's structure above its own minimum. Its phonon energy is from the cell's curvature along Q about that minimum, and its Huang–Rhys factor counts the phonons in its relaxation. A barrier on the curves is the least classical energy at which the two states meet, with the carrier at its band's edge. Tunnelling or a crossing off the line can make a real activation energy far lower, and a repulsive centre's field adds to it. Marcus's is (released − λ)²/4λ, for the mean relaxation energy λ, where the two are within twofold. A capture is inverted if it releases more than the final charge's relaxation energy. Light's energies are vertical ones, between the level and that band's edge. They're given where they lie in the gap and both charges keep the carrier on the defect, and don't show that it glows. A width is at half height, for a Gaussian. It takes one vibration along the line for all those in the cell, and so is narrower than they would give wherever soft and stiff ones both take part. A cross-section is for direct capture by many phonons alone, into one final structure, and is the coefficient over √(3kT/m), with the density-of-states mass. It leaves out capture through excited or hydrogen-like states, other vibrations, Auger capture and light, so a real one can be far larger. The carrier is taken to be in its band, though many oxides trap holes by themselves. A host's atom between the sites, with an empty site beside it, has sometimes just swung aside by about 1 Å, with its bonds whole. A small v is a vacancy.", "notes_with_values_in_HSE06_unless_they_name_another_method": ["Some of these results are doubtful; see the notes after them."], "band_gap_eV": {"HSE06": 5.77, "DD-r²SCAN": 6.95, "HISS": 6.62, "r²SCAN": 4.99}, "level_above_valence_band_eV": {"HSE06": 0.58, "DD-r²SCAN": 0.83, "HISS": 0.84, "r²SCAN": 0.06}, "distance_between_the_minima_u½Å": {"HSE06": 1.59, "DD-r²SCAN": 1.55, "HISS": 1.6, "r²SCAN": 1.47}, "longest_move_of_an_atom_Å": {"HSE06": 0.18, "DD-r²SCAN": 0.17, "HISS": 0.18, "r²SCAN": 0.16}, "part_of_each_relaxation_energy_from_ions_beyond_the_cell_eV": 0.21, "states": [{"charge": 2, "net_spin_μB": 1, "structure_in_HSE06": "One Rh lies between the sites, with 6 N at 2.29 to 2.50 Å and 6 Si at 2.81 to 2.84 Å. Only an atom's twelve nearest neighbours are counted, and others may be as near as the last.", "relaxation_is_a_rough_one_from_an_extended_curve_in": "r²SCAN", "relaxation_energy_eV": {"HSE06": 0.9, "DD-r²SCAN": 0.89, "HISS": 0.98, "r²SCAN": 0.74}, "phonon_energy_meV": {"HSE06": 52, "DD-r²SCAN": 53, "HISS": 54, "r²SCAN": 50}, "Huang_Rhys_factor": {"HSE06": 15.0, "DD-r²SCAN": 15.0, "HISS": 16.0, "r²SCAN": 12.0}}, {"charge": 1, "net_spin_μB": 2, "structure_in_HSE06": "One Rh lies between the sites, with 6 N at 2.46 Å and 6 Si at 2.81 Å. Only an atom's twelve nearest neighbours are counted, and others may be as near as the last.", "relaxation_energy_eV": {"HSE06": 0.98, "DD-r²SCAN": 1.01, "HISS": 1.07, "r²SCAN": 0.87}, "phonon_energy_meV": {"HSE06": 49, "DD-r²SCAN": 51, "HISS": 51, "r²SCAN": 49}, "Huang_Rhys_factor": {"HSE06": 18.0, "DD-r²SCAN": 17.0, "HISS": 18.0, "r²SCAN": 15.0}}], "electron_capture": {"reaction": "Rh_i(+2) + e⁻ → Rh_i(+1)", "centre": "attractive", "energy_released_eV": {"HSE06": 5.19, "DD-r²SCAN": 6.12, "HISS": 5.79, "r²SCAN": 4.92}, "barrier_on_the_curves_eV": {"HSE06": "over 2.5", "DD-r²SCAN": "over 2.5", "HISS": "over 2.5", "r²SCAN": "over 2.5"}, "Marcus's_barrier_eV": {"HSE06": "over 2.5", "DD-r²SCAN": "over 2.5", "HISS": "over 2.5", "r²SCAN": "over 2.5"}, "emitted_light_eV": {"HSE06": 4.2, "DD-r²SCAN": 5.11, "HISS": 4.71, "r²SCAN": 4.06}, "its_width_at_0_K_eV": {"HSE06": 0.62, "DD-r²SCAN": 0.63, "HISS": 0.65, "r²SCAN": 0.59}, "doubts_on_the_cross_section": "In HSE06 the capture releases over three times its relaxation energy, where one vibration gives far too little, and other routes usually take over. The coupling along the line is very weak, as it is where symmetry forbids it, so other vibrations, or a band just past the edge, may carry the capture. The coupling is that of one of several orbitals of nearly the same energy, so the carrier's own may differ. An attractive centre often captures much faster through its hydrogen-like states.", "direct_multiphonon_cross_section_at_300_K_cm²": {"HSE06": "under 1e-24", "DD-r²SCAN": "under 1e-24", "HISS": "under 1e-24", "r²SCAN": "under 1e-24"}, "in_HSE06": {"coupling_eV_per_u½Å": 0.0, "coupling_taken_at": "Rh_i(+1)", "Sommerfeld_factor_at_300_K": 29.0}}, "hole_capture": {"reaction": "Rh_i(+1) + h⁺ → Rh_i(+2)", "centre": "repulsive", "energy_released_eV": {"HSE06": 0.58, "DD-r²SCAN": 0.83, "HISS": 0.84, "r²SCAN": 0.06}, "barrier_on_the_curves_eV": {"HSE06": 0.03, "DD-r²SCAN": 0.0, "HISS": 0.01}, "Marcus's_barrier_eV": {"HSE06": 0.04, "DD-r²SCAN": 0.0, "HISS": 0.01, "r²SCAN": 0.17}, "absorbed_light_that_frees_the_carrier_eV": {"HSE06": 1.56, "DD-r²SCAN": 1.84, "HISS": 1.91, "r²SCAN": 0.93}, "doubts_on_the_cross_section": "The coupling along the line is very weak, as it is where symmetry forbids it, so other vibrations, or a band just past the edge, may carry the capture.", "direct_multiphonon_cross_section_at_300_K_cm²": {"HSE06": 6.5e-22, "DD-r²SCAN": 1.8e-21, "HISS": 1.6e-21, "r²SCAN": 3.1e-24}, "its_range_among_the_hybrids_in_decades": 0.4, "in_HSE06": {"coupling_eV_per_u½Å": 0.0013, "coupling_taken_at": "Rh_i(+2)", "Sommerfeld_factor_at_300_K": 0.00019, "coefficient_at_300_K_cm³_per_s": 7.6e-15, "cross_section_cm²": {"150 K": 4.8e-23, "450 K": 2.1e-21}, "its_activation_energy_near_300_K_eV": 0.08}}, "agreement_between_methods": {"the_level_lies": {"in the gap's lower half": "HSE06, DD-r²SCAN, HISS and r²SCAN"}, "the_lower_barrier_on_the_curves_is": {"the hole's": "HSE06, DD-r²SCAN, HISS and r²SCAN"}, "the_electron's_capture_is": {"inverted": "HSE06, DD-r²SCAN, HISS and r²SCAN"}, "the_hole's_capture_is": {"not inverted": "HSE06, DD-r²SCAN, HISS and r²SCAN"}, "range_of_λ_among_the_hybrids_as_percent_of_its_mean": 8}, "atoms_in_HSE06": {"orbital_that_takes_the_carrier": "By Löwdin's projections at x = 0.5 and one k-point, which can make like atoms differ, it has 59% on Rh1 (mostly d), 8% on N1 (mostly p), 8% on N2 (mostly p), 8% on N3 (mostly p) and 8% on N4 (mostly p), and 1% on the half of the atoms that is furthest from the defect.", "bonds_and_near_distances_that_change_most_Å_from_+2_to_+1": ["N1–Rh1 2.288 → 2.459", "N2–Rh1 2.289 → 2.459", "N3–Rh1 2.289 → 2.459", "N4–Rh1 2.290 → 2.460", "N2–Si2 1.805 → 1.759", "N4–Si1 1.804 → 1.758"], "columns": "atom | place at x = 0, in Å from the defect's middle | move to x = 1, in Å | moments at x = 0 and 1, in μB | Bader charges likewise", "nearest_atoms": ["Rh1 | 0.00 0.00 0.00 | 0.00 0.00 0.00 | 0.76 1.59 | 0.78 0.50", "N1 | 2.17 -0.22 0.71 | 0.17 0.02 0.02 | 0.00 0.05 | -2.23 -2.34", "N2 | 1.24 1.79 -0.71 | 0.11 0.14 -0.02 | 0.00 0.05 | -2.23 -2.34", "N3 | -2.17 0.22 -0.71 | -0.17 -0.02 -0.02 | 0.00 0.05 | -2.23 -2.34", "N4 | -1.24 -1.79 0.71 | -0.11 -0.14 0.02 | 0.00 0.05 | -2.23 -2.34", "Si1 | -2.20 -1.49 2.21 | -0.02 -0.03 -0.01 | 0.00 0.00 | 3.18 3.19", "Si2 | 2.20 1.49 -2.21 | 0.02 0.03 0.01 | 0.00 0.00 | 3.18 3.19"]}, "curves_in_HSE06": {"columns": "x | Q in u½Å | the cell's energy in eV above its own minimum, of Rh_i(+2) | of Rh_i(+1). Brackets mark a point that the curve leaves out, as one charge's electrons are changing their state there or before it, and a dash one that wasn't obtained.", "points": ["-1.61 | -2.56 | 2.627 | 5.988", "-1.22 | -1.94 | 1.424 | 4.240", "-0.83 | -1.32 | 0.622 | 2.798", "-0.43 | -0.68 | 0.156 | 1.649", "0.00 | 0.00 | 0.000 | 0.778", "0.25 | 0.40 | 0.049 | 0.429", "0.50 | 0.79 | 0.188 | 0.187", "0.75 | 1.19 | 0.408 | 0.046", "1.00 | 1.59 | 0.698 | 0.000", "1.44 | 2.28 | (1.115) | 0.132", "1.93 | 3.07 | – | 0.588", "2.46 | 3.90 | – | 1.390", "3.01 | 4.79 | – | 2.594"]}, "host_crystal": {"primitive_cell_Å": ["0.0000 0.0000 -2.9061", "3.8027 -6.5865 0.0000", "-7.6055 0.0000 0.0000"], "supercell_matrix": [[0, 2, 1], [0, 1, -1], [-4, -1, 0]], "nearest_image_Å": 13.2, "means_over_directions_in_r²SCAN": {"optical_permittivity": 4.02, "static_permittivity": 7.75, "mean_longitudinal_optical_phonon_meV": 130}, "masses_of_one_band_and_valley_in_HSE06": {"electron": {"density_of_states": 0.71, "harmonic_mean": 0.47}, "hole": {"density_of_states": 1.0, "harmonic_mean": 0.96}}}, "notes_on_the_results": {"notes_with_values_in_HSE06_unless_they_name_another_method": ["At the other charge's structure Rh_i(+2) has a lower electronic state than the one whose values are given: by 0.13 eV in DD-r²SCAN (net spin 3 μB) and 0.10 eV in HISS (net spin 3 μB)."]}, "run_times": ["HSE06 relaxation and search for lower electronic states in our DFT code, 3 runs (169 atoms): 22 to 31 s each on one H200.", "HSE06 in our DFT code: both charges' relaxations, the points of both curves, and the searches for lower electronic states (169 atoms): 189 s on one H200.", "HSE06 relaxation of the perfect supercell, and band edges in the primitive cell, in our DFT code (168 atoms): 27 s on one H200.", "HSE06 electron–phonon couplings with the band edges in our DFT code (169 atoms): 113 s on one H200.", "DD-r²SCAN in our DFT code: both charges' relaxations, the points of both curves, and the searches for lower electronic states (169 atoms): 229 s on one H200.", "DD-r²SCAN relaxation of the perfect supercell, and band edges in the primitive cell, in our DFT code (168 atoms): 17 s on one H200.", "HISS in our DFT code: both charges' relaxations, the points of both curves, and the searches for lower electronic states (169 atoms): 318 s on one H200.", "HISS relaxation of the perfect supercell, and band edges in the primitive cell, in our DFT code (168 atoms): 37 s on one H200.", "r²SCAN in our DFT code: both charges' relaxations, the points of both curves, and the searches for lower electronic states (169 atoms): 526 s on 32 vCPUs (AMD EPYC).", "r²SCAN relaxation of the perfect supercell, and band edges in the primitive cell, in our DFT code (168 atoms): 12 s on 32 vCPUs (AMD EPYC)."]}